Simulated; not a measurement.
{"fragment": "Al(N(CH3)3)", "formula": "AlC3H9N", "face": "η₂-CuAl(001)", "about": "Part of a network of reactions for the thermal atomic layer deposition of CuAl on itself. The slab was cut from the crystal at rev-vdW-DF2's lattice (a = 12.064, b = 4.085, c = 6.914 Å), and is 11.3 Å thick, with its lowest 70% of atoms held and Al and Cu outermost. That cell is monoclinic, with β = 124.9°. In rev-vdW-DF2 it had the lowest surface energy of 43 endings of 6 low-index faces that aren't polar, each in its smallest cell, at chemical potentials midway between those of the film's equilibria with its two neighbouring solids. In rev-vdW-DF2's tests of this slab with Cl, CO and an adatom, a finer k-mesh than the energies' moved an energy of adsorption by up to 0.02 eV (1.6%), a wider cell (where the site was the same) by 0.01 eV (1.1%), and more held layers by 0.05 eV (3.6%), where the percentages are of those energies' mean size. The film is taken to be this form of the crystal, though it may grow in another, or be amorphous.", "method": "Plane-wave PAW DFT. rev-vdW-DF2 made the structures and vibrations, from starts that learned potentials proposed, and r²SCAN+rVV10, optB88-vdW and RPBE are single points on those structures. optB88-vdW is close kin to rev-vdW-DF2, so their agreement shows little, and RPBE has no dispersion, so it binds large fragments too weakly. A star marks what is adsorbed. Each fragment is alone in its cell on a clean face, where a film that grows is crowded and rough. Energies are electronic, with no zero-point energy unless they say so. The slab is Al60Cu55, with its lowest 80 atoms held, in a cell of 1.23 nm² by 30 Å, with a dipole correction. Its k-mesh is 2×2 shifted for structures and 3×3 shifted for energies, which are extrapolated from a Gaussian smearing of 0.2 eV. Each energy had a search for lower electronic states. rev-vdW-DF2's also tested for a magnet, and the other methods have spin only where it found one. Free molecules and solids were relaxed in rev-vdW-DF2 too, in cells and meshes of their own, and each method has one cutoff for them and the slab. Atoms count as bonded within 1.22 times the sum of their covalent radii plus 0.1 Å, and hollows of different stacking aren't told apart. Wavenumbers are with the slab held still, so by the reduced mass the stretch of a bond to one of its atoms is too low, by up to about half where that atom is much the lighter.", "search": "The learned potential PET-MAD relaxed 112 starts, which were made by docking it at random sites. It then tried 96 changes to the lowest. Another learned potential relaxed 144 more starts. DFT relaxed 5 of the proposed structures.", "known_errors": ["Against 9 binding energies of H, O and small molecules on Ru, Rh and Ir, derived from measurements, the mean absolute error was 0.33 eV (29% of the mean size) in rev-vdW-DF2, 0.49 (43%) in r²SCAN+rVV10, 0.33 (29%) in optB88-vdW and 0.29 (25%) in RPBE. In rev-vdW-DF2, all of them were too strong. RPBE's error is mostly that of NH₃ and two alkanes, which it binds too weakly or not at all. In rev-vdW-DF2, 7 differences between them of over 0.2 eV (0.61 on average) were 25% off, and 100% had the right sign. So rev-vdW-DF2 missed our pass mark (0.2 eV and 25%, with differences under 50% off and 85% right in sign). Trends between faces are barely tested. No measured case had a halogen, a precursor or a large ligand, or was on Mo or a compound.", "In all 26 whole reactions that were checked against tabulated enthalpies (of metal halides, carbonyls and RuO₄), all four methods put the way from the gaseous precursor to the film too far uphill, by a mean 1.6 to 1.9 eV a molecule (47% to 57% of the mean size). Their spread doesn't show this error, and how it's shared among the steps is unknown.", "A random 75 early fragments were searched again, about three times as hard and from another seed. In rev-vdW-DF2 that found a state over 0.1 eV lower (3% of a mean formation energy) in 6 of them, by at most 0.8 eV. The larger ones among them had had about 50 to 65 starts on PET-MAD, where later ones have 112."], "formation_energy_eV": {"reaction": "Al(solid) + 3 CH4(g) + NH3(g) → Al(N(CH3)3)* + 3 H2(g)", "rev-vdW-DF2": 1.68, "r²SCAN+rVV10": 2.08, "optB88-vdW": 1.49, "RPBE": 2.88, "range": "1.39 eV, 68% of their mean size (0.59 eV without RPBE)", "signs": "agree"}, "in_rev-vdW-DF2": {"bonded": "Al to 3 Al and 2 Cu", "bonds_to_the_slab_Å": {"Al1–Al(s)": [2.59, 2.6, 2.6], "Al1–Cu(s)": [2.64, 2.87]}, "own_bonds_Å": {"Al1–N6": 2.1, "C2–N6": 1.48, "N6–C7": 1.48, "N6–C11": 1.48}, "bader_charge_e": 0.52, "bader_charges_e": {"Al1": 0.58, "C2": 0.29, "N6": -1.13, "C7": 0.29, "C11": 0.29}, "work_function_eV": {"clean": 4.09, "with_it": 2.87}, "d_band_centre_of_the_bonded_atoms_when_clean_eV": -3.59, "largest_move_of_a_slab_atom_Å": 0.48, "wavenumbers_cm-1": "31 37 46 110 161 163 238 252 261 284 289 324 409 411 476 795 986 986 1035 1077 1078 1205 1230 1232 1386 1387 1420 1427 1427 1431 1448 1448 1458 2913 2915 2921 3004 3005 3005 3034 3035 3038", "structure_Å": "Al1 0.00 0.00 1.50; C2 1.13 -0.46 4.16; H3 1.67 -1.30 3.70; H4 1.06 -0.61 5.25; H5 1.68 0.47 3.95; N6 -0.22 -0.37 3.56; C7 -0.96 0.76 4.16; H8 -1.06 0.63 5.25; H9 -0.42 1.70 3.95; H10 -1.96 0.82 3.70; C11 -0.96 -1.64 3.79; H12 -1.95 -1.57 3.32; H13 -0.41 -2.46 3.32; H14 -1.07 -1.82 4.87; Cu(s) -0.03 -0.05 -1.37; Al(s) 1.15 1.95 0.25; Cu(s) -1.10 -1.87 -0.01; Al(s) 1.43 -1.70 0.15; Al(s) -2.18 0.43 0.15"}, "run_times": ["a search for a fragment's poses with the learned potential PET-MAD (129 atoms): 766 s on 16 vCPUs (AMD EPYC).", "relaxations with a learned potential, and not DFT (129 atoms): 30 s on one shared H100.", "rev-vdW-DF2 relaxation of a slab, 6 runs (115 to 129 atoms): 109 to 678 s each on 16 vCPUs (AMD EPYC, Intel Xeon).", "rev-vdW-DF2 single point on a slab, with a search for lower electronic states, 3 runs (115 to 129 atoms): 36 to 521 s each on 16 vCPUs (AMD EPYC).", "r²SCAN+rVV10 single point on a slab, with a search for lower electronic states, 2 runs (115 to 129 atoms): 216 to 228 s each on 16 vCPUs (AMD EPYC).", "optB88-vdW single point on a slab, with a search for lower electronic states, 2 runs (115 to 129 atoms): 135 to 176 s each on 16 vCPUs (Intel Xeon).", "RPBE single point on a slab, with a search for lower electronic states, 2 runs (115 to 129 atoms): 70 to 85 s each on 16 vCPUs (AMD EPYC).", "rev-vdW-DF2 force constants of an adsorbate by finite differences in the DFT code, 3 runs (129 atoms): 876 to 3,507 s each on 16 vCPUs (AMD EPYC, Intel Xeon)."]}